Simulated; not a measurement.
{"formula": "Ac4SiS3", "space_group": "I4/mmm", "property": "electric field gradients and quadrupole couplings", "method": {"name": "r²SCAN+rVV10", "program": "dft", "known_error": "In our tests on 74 crystals, 83 quadrupole couplings of various elements lay typically 10% from the measured ones, and within 25% four times in five, though small ones can be far off."}, "notes": ["The gradients are for atoms at rest. Vzz is the tensor's principal value of largest size. A coupling is the size of eQVzz/h, for the isotope's tabulated quadrupole moment Q (Stone, IAEA, INDC(NDS)-0833, 2021). A site's number counts its element's sites in the structure's order.", "We haven't compared a gradient at Ac1 and Ac2 with measurement, so the known error doesn't cover it.", "The values leave out spin–orbit coupling."], "caution": "Some of these results are doubtful; see the notes after them.", "values": {"sites": {"Ac1": {"Vzz_1e21_V_per_m2": -26.1, "asymmetry": 0.03}, "Ac2": {"Vzz_1e21_V_per_m2": -12.8, "asymmetry": 0.0}, "Si": {"Vzz_1e21_V_per_m2": -0.89, "asymmetry": 0.0}, "S1": {"Vzz_1e21_V_per_m2": 1.03, "asymmetry": 0.0, "Vzz_axis": "along c (towards a neighbouring Ac)", "isotope": "33S", "quadrupole_coupling_size_MHz": 1.73, "highest_NQR_line_MHz": 0.867}, "S2": {"Vzz_1e21_V_per_m2": -0.58, "asymmetry": 0.0, "Vzz_axis": "along c (towards a neighbouring Ac)", "isotope": "33S", "quadrupole_coupling_size_MHz": 0.966, "highest_NQR_line_MHz": 0.483}}}, "structure": {"cell": {"a": 6.191, "c": 12.416}, "sites": [["Ac", "4c", 0, 0.5, 0], ["Ac", "4e", 0, 0, 0.2493], ["Si", "2a", 0, 0, 0], ["S", "2b", 0, 0, 0.5], ["S", "4d", 0, 0.5, 0.25]], "relaxed_in": "r²SCAN+rVV10", "starting_structure": "a guess, made by putting other elements into another crystal's structure, and relaxing or resizing it with learned potentials"}, "ground_state": {"method": "r²SCAN+rVV10", "program": "dft", "energy_above_hull_meV_per_atom": 0, "magnetic_order": "none"}, "notes_on_the_results": {"notes": ["By Löwdin's projections, S1's p orbital along the axis of Vzz holds 1.51 electrons, and the two across it 1.53 each on average; S2's p orbital along the axis of Vzz holds 1.53 electrons, and the two across it 1.52 each on average. These counts move charge from anions to cations, so they compare only between sites with like neighbours, and to about 0.03 electron. In our tests an imbalance of under 0.2 electron followed the gradient poorly.", "At Ac1, Ac2 and Si, a coarser mesh of k-points may change the gradient by up to a quarter, or by 0.04 × 10²¹ V/m² where it is small."]}, "run_times": {"this_property": ["r²SCAN+rVV10 single point with electric field gradients, 2 runs (8 atoms): 11 s (864 k-points) and 41 s (2,025 k-points) on 16 vCPUs (Intel Xeon).", "r²SCAN+rVV10 single point (8 atoms, 392 k-points): 49 s on 4 vCPUs (Intel Xeon).", "Together these used 17 vCPU-minutes."]}}